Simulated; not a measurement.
{"formula": "Zn4NiSe5", "space_group": "P1", "property": "orbital make-up of the electronic states", "method": {"name": "r²SCAN, with Löwdin's projections of the states", "program": "our DFT code", "known_error": "In our tests on 61 crystals, our DFT code and VASP agreed within 0.05 eV on a centre and 1 point on a share nine times in ten, but another choice of orbitals often changes a share by 10 to 60% of itself, and typically moves a centre by 0.1 eV, or by 0.3 for an early metal's d and 0.7 for a metal's p."}, "notes": ["Our DFT code projects the states on free atoms' orbitals, made orthogonal by Löwdin's method, and our own script averages over energy, so counts and shares are approximate.", "A shell's centre is the mean energy of the middle 80% of its filled states, over all its element's atoms, and its marks are the means around their 10% and 90% points. Its count includes its share of the bonds, so a formally empty shell has one too.", "In our tests against measurement (in arXiv:1505.05245 and arXiv:2007.11150), r²SCAN put the d states of Zn and Cd 1.6 to 3.2 eV too high.", "Energies are from the valence-band top, and states are counted down to −12 eV, or −17 for Zn 3d and Se 4p. A shell may have gaps between its marks, so its centre is a mean and needn't be a level. Weight in a distant band can pull a mark far out, and the centre too.", "The shares of the highest filled and the lowest empty state are means over any states that are degenerate with them. Those within 0.3 eV can differ, since a flatter band nearby can outweigh that state.", "The rest of the states lies in shells that aren't named, such as most elements' outer s, or in no orbital, as between the atoms. Most metals' empty p shells aren't projected on, so their neighbours' counts and shares take in part of that weight.", "These states are calculated without spin–orbit coupling, which would split Se 4p.", "The remaining notes are on the crystal's structure and ground state.", "r²SCAN can choose the wrong magnetic order, or give one to a crystal that really has none."], "caution": "The crystal's structure or ground state is in some doubt; see the notes after the results.", "values": {"filled_shells": {"Zn 3d": {"electrons_per_atom": 10.0, "centre_eV": -6.89, "lower_mark_eV": -7.1, "upper_mark_eV": -6.4}, "Ni 3d": {"electrons_per_atom": 8.5, "centre_eV": -2.81, "lower_mark_eV": -4.5, "upper_mark_eV": -1.2}, "Se 4p": {"electrons_per_atom": 5.1, "centre_eV": -3.03, "lower_mark_eV": -5.8, "upper_mark_eV": -1.2}}, "shares_within_0.3_eV_of_the_valence_band_top_percent": {"Se 4p": 64, "Ni 3d": 29, "Zn 3d": 3, "the rest": 5}, "shares_within_0.3_eV_of_the_conduction_band_bottom_percent": {"Ni 3d": 68, "Se 4p": 24, "the rest": 8}, "shares_of_the_highest_filled_state_percent": {"Se 4p": 70, "Ni 3d": 24, "Zn 3d": 3, "the rest": 3}, "shares_of_the_lowest_empty_state_percent": {"Ni 3d": 74, "Se 4p": 17, "the rest": 9}}, "structure": {"cell": {"a": 3.981, "b": 6.855, "c": 8.886, "alpha": 74.44, "beta": 78.04, "gamma": 74.89}, "sites": [["Zn", "1a", 0, 0, 0], ["Zn", "1a", 0.2065, 0.4008, 0.1955], ["Zn", "1a", 0.4155, 0.792, 0.4062], ["Zn", "1a", 0.6338, 0.1899, 0.6], ["Ni", "1a", 0.7809, 0.5853, 0.8073], ["Se", "1a", 0.0375, 0.2532, 0.7467], ["Se", "1a", 0.1904, 0.6549, 0.9414], ["Se", "1a", 0.4077, 0.0469, 0.1525], ["Se", "1a", 0.6151, 0.4464, 0.3476], ["Se", "1a", 0.824, 0.8356, 0.5599]], "relaxed_in": "r²SCAN", "starting_structure": "a guess, made by putting other elements into another crystal's structure, and relaxing or resizing it with learned potentials"}, "ground_state": {"method": "r²SCAN", "program": "our DFT code", "energy_above_hull_meV_per_atom": 44, "magnetic_order": "antiferromagnetic"}, "notes_on_the_results": {"notes": ["The remaining notes are on the crystal's structure and ground state.", "The crystal's relaxation began in space group Cm with 10 atoms in the primitive cell, and didn't keep that symmetry.", "Without a U, the gap in r²SCAN of a compound with moments on an open d shell can be several times too narrow."]}, "run_times": {"this_property": ["Our DFT code, r²SCAN single point with density of states (20 atoms, 80 k-points, 504-point k-mesh for the density of states, spin-polarised): 7.6 min on 16 vCPUs (AMD EPYC)."]}}